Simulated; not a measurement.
{"formula": "Li9Mg3(PO4)4F3", "space_group": "P6_3", "property": "relaxed structure and formation energy", "method": {"name": "r²SCAN", "program": "dft", "known_error": "On oxides and halides in our tests, it missed measured formation enthalpies by 0.07 eV per atom and volumes by 1% on average. Its competing phases and elements may have used any of our builds. Put on one zero, their energies agreed within 0.13 meV per atom in nine of ten, but about one magnetic run in fifty ended in another state."}, "notes": ["A learned potential took the relaxation's first steps, and DFT finished it. No distortion of lower symmetry was looked for, except any that an order of spins or orbitals brings, so the crystal may be unstable against one.", "The hull is built from a list of measured and predicted phases of these elements, in the same method. Most of those were relaxed by a learned potential and then loosely by DFT, which in a few left the potential's cell as it was.", "A label such as Li1 counts that element's sites, in the structure's order.", "Our list of phases has no other structure of this formula, so none was compared.", "The gap in r²SCAN is typically 20 to 30% too narrow, by our tests."], "structure": {"cell": {"a": 12.597, "c": 5.005}, "sites": [["Li", "6c", 0.0819, 0.168, 0], ["Li", "6c", 0.0872, 0.419, 0.0858], ["Li", "6c", 0.1752, 0.5649, 0.5507], ["Mg", "6c", 0.0664, 0.6406, 0.0839], ["P", "2b", "1/3", "2/3", 0.0582], ["P", "6c", 0.1524, 0.8337, 0.5979], ["O", "2b", "1/3", "2/3", 0.7485], ["O", "6c", 0.0711, 0.7154, 0.4445], ["O", "6c", 0.0846, 0.1773, 0.5988], ["O", "6c", 0.0992, 0.3803, 0.4708], ["O", "6c", 0.1648, 0.8057, 0.895], ["O", "6c", 0.2019, 0.6039, 0.1682], ["F", "6c", 0.0409, 0.5241, 0.7749]], "relaxed_in": "r²SCAN", "before_relaxation": {"source": "a calculated one from the Materials Project", "space_group": "P6_3", "cell": {"a": 12.761, "c": 5.069}, "sites": [["Li", "6c", 0.0834, 0.1684, 0], ["Li", "6c", 0.0864, 0.4205, 0.077], ["Li", "6c", 0.1746, 0.5697, 0.5462], ["Mg", "6c", 0.0674, 0.6422, 0.0781], ["P", "2b", "1/3", "2/3", 0.0519], ["P", "6c", 0.1532, 0.8339, 0.5929], ["O", "2b", "1/3", "2/3", 0.7433], ["O", "6c", 0.0738, 0.7157, 0.4411], ["O", "6c", 0.0864, 0.1779, 0.5946], ["O", "6c", 0.0977, 0.3787, 0.4655], ["O", "6c", 0.1664, 0.8068, 0.8892], ["O", "6c", 0.2024, 0.6042, 0.1614], ["F", "6c", 0.0394, 0.5228, 0.7731]]}}, "values": {"formation_energy_eV_per_atom": -2.796, "energy_above_hull_meV_per_atom": 8, "cohesive_energy_eV_per_atom": 5.11, "band_gap_eV": 6.55, "gap_is_direct": false, "least_direct_gap_eV": 6.56, "density_g_per_cm3": 2.76, "volume_Å3_per_atom": 9.83, "magnetic_order": "none", "dimensions_of_bonding": 3, "is_polar": true, "nearest_neighbours_Å": {"P–O": 1.53, "Li–F": 1.88, "Li–O": 1.93, "Mg–O": 2.02}, "neighbours": {"Li1": "4 O at 1.93 to 2.16 Å [LiO₄, with angles of 73 to 126°]", "Li2": "4 O (1 at 1.99, 1 at 2.01 and 2 at 2.08 Å) and 2 F at 2.27 and 2.30 Å [LiO₄F₂ octahedron, uneven bonds, angles 71 to 107°]", "Li3": "1 F at 1.88 Å and 3 O (1 at 1.96, 1 at 2.01 and 1 at 2.06 Å) [LiFO₃, with angles of 88 to 132°]", "Mg": "4 O (2 at 2.02, 1 at 2.04 and 1 at 2.05 Å) and 2 F at 2.04 and 2.06 Å [MgO₄F₂ octahedron, angles 81 to 100°]", "P1 and P2": "4 O at 1.53 to 1.55 Å", "O1 and O3": "1 P at 1.55 Å and 3 Li at 1.93 to 2.01 Å", "O2": "1 P at 1.53 Å, 1 Li at 1.99 Å and 1 Mg at 2.02 Å", "O4, O5 and O6": "1 P at 1.54 to 1.55 Å, 2 Li at 1.96 to 2.16 Å and 1 Mg at 2.02 to 2.05 Å", "F": "3 Li (1 at 1.88, 1 at 2.27 and 1 at 2.30 Å) and 2 Mg at 2.04 and 2.06 Å"}, "shortest_distances_of_other_pairs_Å": {"Li–Li": 2.83, "Li–Mg": 2.85, "Mg–Mg": 3.96}, "lowest_mixture_of_other_formulas": [{"formula": "Li3PO4", "space_group": "Pmn2_1", "share_of_atoms": 0.686, "formation_energy_eV_per_atom": -2.588, "structure_is_from": "the Materials Project"}, {"formula": "Mg2(PO4)F", "space_group": "P2_1/c", "share_of_atoms": 0.229, "formation_energy_eV_per_atom": -3.066, "structure_is_from": "the Materials Project"}, {"formula": "MgF2", "space_group": "P4_2/mnm", "share_of_atoms": 0.086, "formation_energy_eV_per_atom": -3.835, "structure_is_from": "the Materials Project"}], "energy_above_that_mixture_meV_per_atom": 8}, "notes_on_the_results": {"notes": ["Through its 4 O, Li1 shares an edge with 1 P, and corners with 7 Li (Li–O–Li 96 to 109°), 1 Mg and 2 P. Through its 4 O and 2 F, Li2 shares a face with 1 Mg, edges with 1 Li and 2 Mg, and corners with 5 Li (Li–F/O–Li 96 to 153°), 1 Mg and 4 P. Through its 3 O and 1 F, Li3 shares edges with 1 Li and 1 Mg, and corners with 4 Li (Li–O/F–Li 96 to 111°), 2 Mg and 3 P. Through its 4 O and 2 F, Mg shares a face with 1 Li, edges with 3 Li, and corners with 4 Li, 2 Mg (Mg–F–Mg 150°) and 4 P. Through its 4 O, P1 shares corners with 9 Li and 3 Mg. Through its 4 O, P2 shares an edge with 1 Li, and corners with 6 Li and 3 Mg.", "The formation energy is relative to bcc Li, hcp Mg, black P (measured enthalpies usually start from red P or else from white P, which lies higher), O₂ molecules and F₂ molecules.", "The relaxed crystal is itself among the listed phases, one from the Materials Project, and the Materials Project or the COD lists a sample in its space group.", "No moments survive from a start with parallel spins.", "The band gap is indirect, from K to Γ. The least direct gap lies at Γ."]}, "run_times": {"relaxation_and_ground_state": ["The learned potential PET-MAD, first guess at the structure, which DFT may not use (70 atoms): 19 s on 4 vCPUs (Intel Xeon).", "r²SCAN single point, 2 runs (70 atoms): 20 s (20 k-points, spin-polarised) and 24 s (72 k-points) on 16 vCPUs (AMD EPYC).", "r²SCAN relaxation (70 atoms, 20 k-points, 5 steps): 24 s on 16 vCPUs (AMD EPYC).", "r²SCAN single point with band energies, 2 runs (70 atoms, 20 k-points): 20 s (bands at 16 k-points) and 45 s (bands at 33 k-points) on 16 vCPUs (AMD EPYC).", "Together these used 37 vCPU-minutes."]}}